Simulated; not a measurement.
{"defect": "interstitial O", "stack": "amorphous HfO₂ between TiN(111) electrodes with 5.2 more O per nm²", "series": ["Interstitial O, in a stack of amorphous HfO₂ between TiN(111) electrodes with 5.2 more O per nm², by its depth", "Interstitial O at the interface, for amorphous HfO₂ between electrodes, by the electrode", "Interstitials at interface 2, in a stack of amorphous HfO₂ between TiN(111) electrodes with 5.2 more O per nm², by the element"], "model": "The clean cell has 276 atoms and an area of 116 Å², with sides of 10.8 and 10.8 Å. It repeats the electrode and the oxide with no vacuum, so it's a shorted capacitor with two interfaces, whose outer planes of metal are 18.9 Å apart. The electrode is 7 atomic planes of rock-salt TiN(111), ending in Ti. It has r²SCAN's lattice. The oxide has 6 O atoms beyond its formula for each interface. So thin a glass lies partly in layers along the electrodes. The Ti-ended electrode has taken more than the further oxygen, and has left three or four neutral O vacancies through the film, so this oxide is reduced, and most of its inner sites lie near one. The learned potential PET-MAD melted the oxide and cooled it over 19 ps to its bulk's density, with springs that kept the electrode whole and the layers from mixing. r²SCAN took one such stack, tried 56 local disturbances on it (none of the last round lowered it by over 0.06 eV), and relaxed its atoms and period. It is one model, and a real interface has many structures. A barrier comes from a straight line through the oxide's inner potentials, extended towards the metal, though in a glass they can bend. ", "method": "Plane-wave PAW DFT, with waves that fade out about a cutoff of 510 eV and end at 561, a shifted 2×2×1 k-mesh and 0.2 eV of Gaussian smearing, extrapolated to none. The meta-GGA r²SCAN relaxed all the atoms. The screened hybrid HSE06, the meta-GGA LAK and the GGA PBEsol are single points on its structures. Each functional's last run had a search for lower electronic states, and a free spin unless a note says otherwise. A hybrid gives the oxide the widest gap of these, and is the least suited to the metal. The learned potential PET-MAD tried it in 14 voids of this region, and relaxed 30 more starts around the best. r²SCAN relaxed 3 of the resulting forms. Before r²SCAN's lowest form was chosen, another learned potential relaxed 64 distortions of the best so far, which gave no new form to try. The lattice is the clean stack's. Every formation energy includes r²SCAN's step to a 4×4×1 mesh, which is −0.01 eV. The oxide's band edges are its bulk's in the same functional, lined up by the potential at its inner atoms. A glass's lie in the tails of its bands. The cell is neutral, so any charge on the defect comes from the electrodes, whose Fermi level sets it. Every value is for this cell's 8.6 × 10¹³ defects per cm², with no correction to a lone defect. Inside the oxide that density favours smaller charges, lowers a positive defect's levels and raises a negative one's. No value has vibrations or temperature.", "known_errors": "Against 10 measured barriers for electrons, in stacks with stoichiometric interfaces, HSE06 was 1.34 eV off on average (42% of their size), mostly too low. That failed our check, as it did no better between like cases than predicting no change. Against 8 measured barriers for electrons, in stacks with oxidised interfaces, HSE06 was 0.80 eV off on average (25% of their size), mostly too low. That failed our check, as it did no better between like cases than predicting no change. A defect's shift of the barrier had the measured sign in 9 of 9 cases in HSE06, as a median over sites, though 7 of those medians were under 0.1 eV. No formation energy or size of a shift was checked. Where this model's barriers differ from a real gate's, a defect inside the oxide can take another charge there, and its energy differs by about its charge times that. In r²SCAN, doubling the cell's area (at one k-point) lowered the formation energies of charged defects inside the oxide by 0.07 to 0.21 eV in HfO₂ (four cases, averaging 3.5% of their mean size) and by 0.4 to 0.5 eV in SiO₂ (three, 23%). It moved two in amorphous Al₂O₃ by −0.1 and +0.7 eV, the second of which had rebuilt the small cell's glass, and two at an interface by up to 0.06 eV. A harder search, from other random starts, agreed within 0.02 eV in 22 of 23 sampled cases, and lowered one O vacancy in a glass by 1.4 eV (23%). Both used only PET-MAD. Further starts from another learned potential lowered 5 of 50 cases by over 0.1 eV, by a median of 0.4 eV (19%) and up to 4.8, and the method says whether this case had those. No search annealed, so a lower form can still be missed, above all in a glass.", "notes": ["In r²SCAN the bonding also changed over 5 Å from the defect (24 bonds), which is particular to this model, and the bands' shifts include that dipole. Atoms there moved by up to 1.7 Å, so in another cell the energy could differ by half an eV or more.", "In PBEsol the oxide's inner atoms hold a little charge at the Fermi level, in the tails of the electrode's states or in states of their own.", "The clean oxide has filled states of its own in its gap, 0.7 and 1.3 eV under the Fermi level in r²SCAN.", "With a free spin HSE06 makes a false magnet of this electrode (0.12 μB on its average atom), so its values here have no spin.", "In LAK the program warned that some Bader basins are unstable, as they can be in a metal, so those atoms' charges are less sure."], "conventions": "A formation energy exchanges atoms with O₂ molecules. Edges and peaks count from the Fermi level, and the near atoms' places from the defect, with z rising through the oxide from interface 1 to 2. The barrier runs from the Fermi level to the oxide's conduction edge. The bands' shift fades towards a far electrode because the two are shorted. The barrier's shift follows that of the bands back to the nearer interface, and a positive one raises the electrode's effective work function. A peak is one in the density of Kohn–Sham states on the oxide's atoms near the defect, between −5 and +2.8 eV, and isn't a charge transition level. An orbital of both spins that lay wholly on those atoms would count as two states.", "agreement_of_the_functionals": {"formation_energy": "the same sign in all, with a spread of 0.21 eV, or 3% of its mean size", "shift_of_the_barrier": "the same sign in all, with a spread of 0.07 eV, or 19% of its mean size"}, "relaxed_structure": {"r²SCAN": {"bonds_angstrom": {"O277": {"Hf174": 2.06, "Ti15": 2.15, "Ti11": 2.18, "Ti14": 2.22, "Hf259": 2.49}}, "new_bonds_between_host_atoms_angstrom": {"O109–Hf178": 2.6, "Hf111–O229": 2.45, "O115–Hf126": 2.49, "O120–Hf264": 2.08, "Hf126–O179": 2.63, "Hf126–O216": 2.36, "O127–Hf263": 2.46, "Hf135–O258": 2.04, "O136–Hf239": 2.61, "Hf137–O235": 2.39, "Hf168–O271": 2.12, "Hf171–O172": 2.21, "O186–Hf225": 2.63, "Hf194–O211": 2.16, "O211–Hf239": 2.1, "Hf223–O242": 2.04, "Hf239–O253": 2.25, "Hf250–O271": 2.12}, "broken_bonds_angstrom": {"Ti11–O271": 3.45, "Ti14–O271": 4.34, "Ti15–O271": 4.71, "Hf108–O185": 3.29, "O110–Hf239": 3.61, "O120–Hf135": 3.42, "O120–Hf223": 3.56, "Hf126–O211": 3.7, "Hf168–O258": 3.37, "Hf171–O261": 3.35, "Hf174–O271": 3.48, "O211–Hf225": 3.71, "Hf225–O240": 3.34, "O229–Hf239": 3.28, "O242–Hf250": 3.57}, "largest_move_of_a_host_atom_angstrom": {"within 5 Å": 2.68, "beyond": 1.7}, "near_atoms_angstrom": {"O277": [0.0, 0.0, 0.0], "Hf174": [1.54, -1.21], "Ti15": [1.15, 1.16, 1.4], "Ti11": [-1.68, 1.34], "Ti14": [0.3, -1.76, 1.32], "Hf259": [-0.83, 1.73, -1.6], "O271": [-1.78, -0.05, -2.08], "O274": [0.71, 2.68, -0.06], "O213": [1.12, 1.16, -2.33], "O231": [2.76, 0.67, 0.0], "O130": [-2.11, 1.97, 0.03], "N30": [1.6, -0.55, 2.44], "N27": [-0.5, 1.65, 2.44], "N26": [-1.32, -1.28, 2.46], "O173": [-0.91, -2.93, 0.03], "O154": [2.17, -2.21, -0.06], "O175": [0.56, -1.26, -2.77]}}}, "other_minima_without_the_electronic_search": {"r²SCAN": [{"eV_higher": 1.77, "bonded_to": "three Ti and one Hf"}]}, "electrons": {"HSE06": {"oxide_edges_nearest_the_defect_in_the_clean_stack_eV": {"valence": -4.67}, "those_edges_as_the_layer_of_defects_shifts_them_eV": {"valence": -4.48, "conduction": 1.07}, "peaks_that_it_adds_in_that_gap": "none found", "bader_electrons_gained_by_the_electrode": 0.04, "bader_charges": {"O277": -1.43, "Hf174": 2.61, "Ti15": 1.78, "Ti11": 1.84, "Ti14": 1.73, "Hf259": 2.7}, "their_changes_from_the_clean_stack": {"Hf174": 0.04, "Ti15": 0.01, "Ti11": 0.03, "Ti14": 0.03, "Hf259": 0.02}, "shift_of_the_oxide's_bands_eV_by_distance_from_that_interface": {"4 Å": 0.19, "7 Å": 0.28, "10 Å": 0.23, "12 Å": 0.08, "15 Å": 0.04}}, "LAK": {"oxide_edges_nearest_the_defect_in_the_clean_stack_eV": {"valence": -3.94}, "those_edges_as_the_layer_of_defects_shifts_them_eV": {"valence": -3.75, "conduction": 0.83}, "peaks_that_it_adds_in_that_gap": "none found", "bader_electrons_gained_by_the_electrode": 0.04, "bader_charges": {"O277": -1.43, "Hf174": 2.62, "Ti15": 1.81, "Ti11": 1.85, "Ti14": 1.76, "Hf259": 2.7}, "their_changes_from_the_clean_stack": {"Hf174": 0.04, "Ti15": 0.01, "Ti11": 0.03, "Ti14": 0.03, "Hf259": 0.02}, "spin_on_the_near_atoms_muB": 0.0, "shift_of_the_oxide's_bands_eV_by_distance_from_that_interface": {"4 Å": 0.19, "7 Å": 0.26, "10 Å": 0.21, "12 Å": 0.06, "15 Å": 0.01}}, "r²SCAN": {"oxide_edges_nearest_the_defect_in_the_clean_stack_eV": {"valence": -3.79}, "those_edges_as_the_layer_of_defects_shifts_them_eV": {"valence": -3.62, "conduction": 0.82}, "peaks_that_it_adds_in_that_gap": "none found", "bader_electrons_gained_by_the_electrode": 0.05, "bader_charges": {"O277": -1.41, "Hf174": 2.56, "Ti15": 1.75, "Ti11": 1.8, "Ti14": 1.71, "Hf259": 2.65}, "their_changes_from_the_clean_stack": {"Hf174": 0.04, "Ti15": 0.01, "Ti11": 0.03, "Ti14": 0.02, "Hf259": 0.02}, "spin_on_the_near_atoms_muB": 0.0, "shift_of_the_oxide's_bands_eV_by_distance_from_that_interface": {"4 Å": 0.17, "7 Å": 0.25, "10 Å": 0.19, "12 Å": 0.05, "15 Å": 0.02}}, "PBEsol": {"oxide_edges_nearest_the_defect_in_the_clean_stack_eV": {"valence": -3.35}, "those_edges_as_the_layer_of_defects_shifts_them_eV": {"valence": -3.19, "conduction": 0.7}, "peaks_that_it_adds_in_that_gap": "none found", "bader_electrons_gained_by_the_electrode": 0.05, "bader_charges": {"O277": -1.34, "Hf174": 2.44, "Ti15": 1.66, "Ti11": 1.71, "Ti14": 1.62, "Hf259": 2.54}, "their_changes_from_the_clean_stack": {"Hf174": 0.04, "Ti15": 0.01, "Ti11": 0.03, "Ti14": 0.02, "Hf259": 0.03}, "spin_on_the_near_atoms_muB": 0.0, "shift_of_the_oxide's_bands_eV_by_distance_from_that_interface": {"4 Å": 0.16, "7 Å": 0.22, "10 Å": 0.19, "12 Å": 0.03, "15 Å": 0.01}}}, "run_times": ["survey of an interstitial's places with the learned potential PET-MAD (277 atoms): 262 s on 16 vCPUs (AMD EPYC).", "search of the defect's forms with the learned potential PET-MAD (277 atoms): 345 s on 16 vCPUs (AMD EPYC).", "relaxation with r²SCAN, 5 runs (276 to 277 atoms): 134 to 1,177 s each on 16 vCPUs (AMD EPYC).", "single point with r²SCAN, 4 runs (276 to 277 atoms): 274 to 1,112 s each on 32 vCPUs (AMD EPYC).", "relaxations with a learned potential, and not DFT (277 atoms): 9 s on one shared H100.", "single point with HSE06, 3 runs (276 to 277 atoms): 79 to 1,919 s each on one H200.", "single point with LAK, 2 runs (276 to 277 atoms): 884 to 1,078 s each on 32 vCPUs (AMD EPYC).", "single point with PBEsol, 2 runs (276 to 277 atoms): 412 to 658 s each on 32 vCPUs (AMD EPYC)."]}